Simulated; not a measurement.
{"formula": "NaVSe2F2", "space_group": "P2_1", "property": "Bader charges", "method": {"name": "r²SCAN, with Bader's analysis of the density", "program": "our DFT code", "known_error": "In our tests on over 100 crystals, our DFT code's and VASP's mean charges of an element differed by 0.01 e in the median, and by about 0.3 e at most, in perchlorates, where our DFT code's match a calculation with all the electrons."}, "notes": ["Sites are numbered by element in the order of the structure's list, and are given only where an element's atoms differ by 0.05 e or more.", "A Bader charge is not an oxidation state: in a salt it's usually smaller, and in an alloy it also counts how the atoms share the space.", "Our own script averages the atoms' charges, and gives any maximum of the density on a bond between two like atoms of a non-metal or metalloid to those atoms.", "Electrons between the atoms, as in an electride, count as an atom's unless the density has a maximum there.", "The remaining notes are on the crystal's structure and ground state.", "Without a U, r²SCAN can turn an insulating oxide or halide with moments into a metal.", "r²SCAN can give a metal moments that are too large, or that the real one lacks, and can choose the wrong order."], "caution": "The crystal's structure or ground state is in some doubt; see the notes after the results.", "values": {"mean_charges_e": {"Na": 0.9, "V": 1.79, "Se": -0.6, "F": -0.74}, "charges_of_unlike_sites_e": {"Se1": -0.84, "Se2": -0.36, "F1": -0.71, "F2": -0.78}, "mean_basin_volumes_Å3": {"Na": 9.5, "V": 9.1, "Se": 31.7, "F": 16.7}}, "structure": {"cell": {"a": 6.287, "b": 4.91, "c": 8.627, "beta": 116.86}, "sites": [["Na", "2a", 0.028, 0, 0.1801], ["V", "2a", 0.4679, 0.8316, 0.8257], ["Se", "2a", 0.4798, 0.3305, 0.8657], ["Se", "2a", 0.4317, 0.8242, 0.512], ["F", "2a", 0.145, 0.8281, 0.7323], ["F", "2a", 0.1967, 0.3305, 0.0897]], "relaxed_in": "r²SCAN", "starting_structure": "a calculated one from the Open Quantum Materials Database"}, "ground_state": {"method": "r²SCAN", "program": "our DFT code", "energy_above_hull_meV_per_atom": 195, "magnetic_order": "antiferromagnetic"}, "notes_on_the_results": {"notes": ["The basins leave out 3% of the cell, where the density is under 0.001 electrons per bohr³.", "The remaining notes are on the crystal's structure and ground state.", "The crystal's relaxation moved far from the starting structure."]}, "run_times": {"this_property": ["Our DFT code, r²SCAN single point with Bader charges (24 atoms, 200 k-points, spin-polarised): 2.1 min on 16 vCPUs (Intel Xeon)."]}}